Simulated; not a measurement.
{"formula": "Eu3InP3", "space_group": "Pnma", "property": "Mössbauer parameters", "of": {"nucleus": "151Eu"}, "method": {"name": "r²SCAN+rVV10", "program": "dft", "known_error": "In our tests its isomer shifts missed 26 measured ones by 1.3 mm/s on average, of a range of 14."}, "notes": ["The parameters are for atoms at rest. Velocities are for the γ ray of 21.54 keV. The coupling is eQVzz, for the ground level's tabulated quadrupole moment Q of +903 mb (Stone, IAEA, INDC(NDS)-0833, 2021). A site's number counts its element's sites in the structure's order.", "The isomer shift is against EuF₃, from the density at the nucleus by a straight line that is fitted to the measured shifts of 26 sites. It spreads the shifts of Eu(II) about half as widely again as they are measured. For Eu(III) it has held only in oxides and a fluoride. Beside Cl and Br, r²SCAN left that ion partly divalent, and its shift 4 mm/s too low. We haven't compared this nucleus's calculated couplings with measured ones.", "Spin–orbit coupling is left out, which can move the gradients at and beside Eu and In. In our tests it moved some heavy elements' by next to nothing, and Bi's in Bi₂Se₃ by over half.", "The gradients are those of the magnetic state, whose order, uneven filling of the orbitals or slight distortion can give a site a gradient or an asymmetry that the structure's symmetry forbids.", "In a metal, Eu that is really trivalent or of intermediate valence can come out too nearly divalent, with a shift that is several mm/s too low.", "The remaining notes are on the crystal's structure and ground state.", "r²SCAN can make the volume of a compound of divalent Eu 5% too small."], "caution": "The crystal's structure or ground state is in some doubt; see the notes after the results.", "values": {"sites": {"Eu1": {"isomer_shift_mm_per_s": -9.6, "quadrupole_coupling_mm_per_s": 11.37, "Vzz_1e21_V_per_m2": 9.05, "asymmetry": 0.42, "Vzz_axis": "along c (towards a neighbouring P)"}, "Eu2": {"isomer_shift_mm_per_s": -8.7, "quadrupole_coupling_mm_per_s": 14.78, "Vzz_1e21_V_per_m2": 11.8, "asymmetry": 0.02, "Vzz_axis": "at 35° to its shortest bond (to P)"}, "Eu3": {"isomer_shift_mm_per_s": -9.8, "quadrupole_coupling_mm_per_s": 12.74, "Vzz_1e21_V_per_m2": 10.1, "asymmetry": 0.21, "Vzz_axis": "towards a neighbouring P"}}, "mean_isomer_shift_mm_per_s": -9.3}, "structure": {"cell": {"a": 12.54, "b": 4.23, "c": 13.331}, "sites": [["Eu", "4c", 0.0743, 0.25, 0.1078], ["Eu", "4c", 0.2748, 0.25, 0.2969], ["Eu", "4c", 0.3562, 0.25, 0.0053], ["In", "4c", 0.0493, 0.25, 0.6989], ["P", "4c", 0.052, 0.25, 0.3613], ["P", "4c", 0.0941, 0.25, 0.8884], ["P", "4c", 0.2461, 0.25, 0.6293]], "relaxed_in": "r²SCAN+rVV10", "starting_structure": "a measured one from the Crystallography Open Database"}, "ground_state": {"method": "r²SCAN+rVV10", "program": "dft", "energy_above_hull_meV_per_atom": 20, "magnetic_order": "ferromagnetic"}, "notes_on_the_results": {"notes": ["No hyperfine field is given, since in our tests at Eu and Gd its contact part was 3 to 8 times the whole measured field.", "The remaining notes are on the crystal's structure and ground state.", "r²SCAN puts europium's filled 4f states too high, which often closes a gap, and then makes its magnetic order unreliable. In that functional the crystal's electrons nearly fill whole bands, so the real one may well be a semiconductor.", "r²SCAN+rVV10 can choose the wrong magnetic order in a metal."]}, "run_times": {"this_property": ["r²SCAN+rVV10 single point with electric field gradients, 2 runs (28 atoms, spin-polarised): 2.8 min (90 k-points) and 4.1 min (144 k-points) on 16 vCPUs (AMD EPYC)."]}}